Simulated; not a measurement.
{"formula": "Y2ZnIn3", "space_group": "P6_3/mmc", "property": "optical response and colour of a metal", "method": {"name": "r²SCAN", "program": "dft", "known_error": "In our tests on 21 metals, its reflectance near 633 nm missed the measured one by 4 percentage points in the median, but by 19 to 28 in copper, TiN and AuAl₂, and in an earlier test by 38 in VN."}, "notes": ["The spectrum is that of independent particles, without local fields or spin–orbit coupling. The free electrons' damping isn't calculated, but taken as 0.1 eV. The transitions between bands are smeared by 0.1 eV, and their lifetimes, which would smooth peaks and dips, are left out.", "A reflectance is a flat surface's at normal incidence, and the colour is that of its mirror reflection in daylight. They and ε are means over polarisations. The film is free-standing and has that mean ε, and the sunlight is AM1.5G. The sphere is far smaller than the wavelength, and a value for a range is a mean over photon energy. The dip is the lowest clear local minimum from 390 to 750 nm, and its place is only rough.", "The lowest plasmon is taken as the first energy at which ε₁ rises through zero with an ε₂ under 2, or under 5 if that zero is sharp. The strongest peak of energy loss can lie far higher. Over 8 eV ε₁ often grazes zero, so the plasmon can be many eV wide, and another zero could have counted. Its energy hasn't been tested against measurement."], "structure": {"cell": {"a": 4.74, "c": 14.806}, "sites": [["Y", "4e", 0, 0, 0.1301], ["Zn", "2c", "1/3", "2/3", 0.25], ["In", "2d", "1/3", "2/3", 0.75], ["In", "4f", "1/3", "2/3", 0.0218]], "relaxed_in": "r²SCAN", "starting_structure": "a calculated one, made by putting other elements into a structure from the Materials Project or the Crystallography Open Database and relaxing it with the learned potential PET-OMat"}, "values": {"unscreened_plasma_energy_of_free_electrons_eV": 3.57, "least_unscreened_plasma_energy_over_polarisations_eV": 3.45, "polarisation_of_plasmon_and_onset": "none, as they are those of the mean ε", "lowest_plasmon_eV": 12.53, "interband_onset_eV": null, "reflectance_percent": {"450 nm": 52, "550 nm": 56, "633 nm": 52, "650 nm": 51}, "permittivity_at_633_nm": {"ε1": 5.8, "ε2": 22}, "dip_in_reflectance": {"wavelength_nm": 400, "reflectance_percent": 50}, "interband_ε2": {"0.5 eV": 48, "0.75 eV": 30, "1 eV": 25, "1.25 eV": 25, "1.5 eV": 24, "2 eV": 22, "3 eV": 15, "5 eV": 6.3}, "colour_CIELAB": {"L*": 79, "a*": -4, "b*": 2, "C*": 5}, "sunlight_absorbed_by_an_opaque_piece_percent": 45, "daylight_through_a_10_nm_film_percent": 19, "width_of_hyperbolic_range_eV": 0.0, "absorption_of_a_small_sphere_in_water_um2_per_um3": {"400 to 700 nm": 13, "700 to 1350 nm": 5.3}, "mean_interband_ε2_from_800_to_2500_nm": 28}, "ground_state": {"method": "r²SCAN", "program": "dft", "energy_above_hull_meV_per_atom": 50, "magnetic_order": "none"}, "notes_on_the_results": {"notes": ["The free electrons' plasma energy is 3.57 eV (3.4 across c and 3.8 along c). The mean ε₁ first rises through zero at 0.91 eV, but with an ε₂ of 27 that is too damped to count as a plasmon. The lowest zero that is sharp, or has little loss, is the plasmon at 12.53 eV.", "The mean ε₂ of the transitions between bands is already over 1 at 0.3 eV, the lowest energy that is looked at, so no onset is given. A clear window, in which it stays under 1 just above the plasmon, is looked for only where the plasmon lies under 5 eV.", "The absorption of a small sphere of it in water has no strong, clear peak between 0.5 and 5 eV, but rises to 77 μm² per μm³ by 5 eV. The sphere's plasmon needs ε₁ near −3.5 and a small ε₂.", "From 0.85 eV to 1.64 eV, ε₁ is negative for one polarisation and positive for another, and that is the widest of several such stretches. But to count as hyperbolic it has to be larger in size than ε₂ in both, and no such range is 0.05 eV wide. Within that stretch it comes nearest at 1.44 eV, where ε is 7.9 + 27i across c and −5.1 + 23i along c."]}, "run_times": {"this_property": ["r²SCAN single point with independent-particle optics (12 atoms, 243 k-points, 176 bands, k·p interpolation between the k-points): 2.2 min on 4 vCPUs (AMD EPYC)."]}}